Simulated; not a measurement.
{"formula": "LaSc2Fe", "space_group": "P4/mmm", "property": "electric field gradients and quadrupole couplings", "method": {"name": "r²SCAN", "program": "dft", "known_error": "In our tests on 74 crystals, none a known magnet or with a U, 83 quadrupole couplings lay typically 10% from the measured ones, but small ones can be far off, and in four salts with nearly degenerate d orbitals Fe's Mössbauer splittings were mostly 1.6 to 3 times too large."}, "notes": ["The gradients are for atoms at rest. Vzz is the tensor's principal value of largest size. A coupling is the size of eQVzz/h, for the isotope's tabulated quadrupole moment Q (Stone, IAEA, INDC(NDS)-0833, 2021).", "The gradients are those of the magnetic state, whose order, uneven filling of the orbitals or slight distortion can give a site a gradient or an asymmetry that the structure's symmetry forbids. Where it makes a site's atoms differ, the largest is given. An NQR line leaves out the hyperfine field of that order, which would split it.", "The remaining notes are on the crystal's structure and ground state.", "r²SCAN puts the magnetic metals Cr, Fe and Co too low in energy beside many of their compounds, so one that has been made can seem unstable, most of all where that element is among its competing phases.", "r²SCAN can give a metal moments that are too large, or that the real one lacks, and can choose the wrong order."], "caution": "Some of these results are doubtful; see the notes after them.", "values": {"sites": {"La": {"Vzz_1e21_V_per_m2": -18.6, "asymmetry": 0.0, "isotope": "139La", "quadrupole_coupling_size_MHz": 92.6, "highest_NQR_line_MHz": 19.8}, "Sc": {"Vzz_1e21_V_per_m2": 0.46, "asymmetry": 0.0, "Vzz_axis": "along c (towards a neighbouring Sc)", "isotope": "45Sc", "quadrupole_coupling_size_MHz": 2.43, "highest_NQR_line_MHz": 0.521}, "Fe": {"Vzz_1e21_V_per_m2": 2.97, "asymmetry": 0.0}}}, "structure": {"cell": {"a": 3.28, "c": 8.788}, "sites": [["La", "1a", 0, 0, 0], ["Sc", "2h", 0.5, 0.5, 0.3274], ["Fe", "1b", 0, 0, 0.5]], "relaxed_in": "r²SCAN", "starting_structure": "a calculated one from the Alexandria database"}, "ground_state": {"method": "r²SCAN", "program": "dft", "energy_above_hull_meV_per_atom": 141, "magnetic_order": "ferromagnetic", "kind_of_order_is_decided_in_this_method": false}, "notes_on_the_results": {"notes": ["At La and Fe, a coarser mesh of k-points may change the gradient by up to a quarter, or by 0.04 × 10²¹ V/m² where it is small.", "The remaining notes are on the crystal's structure and ground state.", "The magnetic order is undecided, since the lowest states are too close to rank with confidence."]}, "run_times": {"this_property": ["r²SCAN single point with electric field gradients, 2 runs (4 atoms, spin-polarised): 36 s (4,056 k-points) and 90 s (10,368 k-points) on 16 vCPUs (AMD EPYC)."]}}